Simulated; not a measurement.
{"formula": "BaSr2Ca10", "space_group": "Fmmm", "property": "magnetic moments under pressure", "method": {"name": "r²SCAN, from cells of slightly less and more volume with the shape and atoms relaxed, at 0 K", "program": "dft", "known_error": "In our tests of r²SCAN on three strongly magnetic metals, the net moment's fall with pressure was within 12% of the measured one in two of them, but three times too small in YFe₂, and in 29 crystals whose d ln m/d ln V was 1 or more, another meta-GGA found no magnetic order in half, and typically differed by a factor of two in the rest."}, "caution": "The crystal's structure or ground state is in some doubt; see the notes after the results.", "values": {"log_moment_slope_with_log_volume": 0.49, "hydrostatic_bulk_modulus_GPa": 14.3}, "structure": {"cell": {"a": 7.452, "b": 18.562, "c": 18.567}, "sites": [["Ba", "4a", 0, 0, 0], ["Sr", "8d", 0.25, 0, 0.25], ["Ca", "8e", 0.25, 0.25, 0], ["Ca", "16m", 0, 0.1116, 0.3938], ["Ca", "16m", 0, 0.1817, 0.1767]], "relaxed_in": "r²SCAN", "starting_structure": "a calculated one from the Alexandria database"}, "ground_state": {"method": "r²SCAN", "program": "dft", "energy_above_hull_meV_per_atom": 90, "magnetic_order": "antiferromagnetic"}, "notes_on_the_results": {"notes": ["With 2% less and more volume (steps of 0.02 in ln V), and the shape and atoms relaxed, in the same magnetic order, the pressure changes by +0.30 and −0.28 GPa, which is a bulk modulus of 14.3 GPa. Each 1% of volume changes a by 0.37%, b by 0.31% and c by 0.32%.", "The integral of the spin density's size, which is 0.44 μB per atom, changes by −0.90% when squeezed and by +1.05% when stretched, so d ln m/d ln V is 0.49.", "The remaining notes are on the crystal's structure and ground state.", "DFT often gives a metal weak moments that the real one lacks, so this one's may not be real."]}, "run_times": {"this_property": ["r²SCAN relaxation in a fixed cell, 8 runs (26 atoms, 80 k-points, spin-polarised): from 5.0 min (1 step) to 11 min (3 steps) on 16 vCPUs (Intel Xeon), summing to 59 min."]}}